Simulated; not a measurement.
{"formula": "Ca2V2O7", "space_group": "C2/m", "property": "pair of antisites", "of": {"defect": "Ca and V on each other's sites", "charge": 0}, "method": {"name": "r²SCAN supercell, relaxed in a fixed cell", "program": "dft", "known_error": "It wasn't checked against measurement; in our tests larger cells changed it by up to 0.52 eV, and may change it by more where the two atoms aren't neighbours or leave their sites."}, "notes": ["Only the neutral defect was calculated, though in a crystal with a gap a charged one may cost less.", "The remaining notes are on the crystal's structure and ground state.", "In our tests on thirteen oxides of pentavalent V, the gap in r²SCAN was from 13% narrower than the measured one to 30% wider, and more often wider."], "structure": {"cell": {"a": 7.221, "b": 9.262, "c": 4.951, "beta": 102.31}, "sites": [["Ca", "4g", 0, 0.3054, 0], ["V", "4i", 0.225, 0, 0.4105], ["O", "2c", 0, 0, 0.5], ["O", "4i", 0.3864, 0, 0.7123], ["O", "8j", 0.2408, 0.1503, 0.2227]], "relaxed_in": "r²SCAN", "starting_structure": "a calculated one from the Alexandria database"}, "values": {"energy_to_exchange_two_nearby_atoms_eV": null}, "ground_state": {"method": "r²SCAN", "program": "dft", "energy_above_hull_meV_per_atom": 0, "magnetic_order": "none"}, "notes_on_the_results": {"notes": ["Its energy isn't settled. Of the 32 atoms over 5.0 Å away, it moves 1 by more than the 0.5 Å that is allowed. The largest such move is O's 0.53 Å, so the supercell may be too small for it, or the crystal unstable. In a supercell of 88 atoms that repeats every 10.9 Å, the calculation gave 5.19 eV for the exchange of Ca–V (3.66 Å). A lone swap's energy in this crystal may be very different, so nothing here counts as a value. A learned potential (PET-OMat) finds the crystal itself ready to distort, which may be its own error, so DFT started from the undistorted crystal. Other minima weren't looked for, and one may be lower."]}, "run_times": {"this_property": ["The learned potential PET-OMat, relaxations of a supercell with an antisite pair (88 atoms, 3 defect positions): 2.1 min on 16 vCPUs (AMD EPYC).", "r²SCAN relaxation in a fixed cell, 4 runs (88 atoms, 4 k-points): from 28 s (8 steps) to 90 s (20 steps) on 16 vCPUs (AMD EPYC), summing to 4.2 min.", "r²SCAN single point, 8 runs (88 atoms): from 28 s (4 k-points, spin-polarised) to 57 s (18 k-points) on 16 vCPUs, summing to 5.0 min.", "r²SCAN single point, 2 runs (11 atoms): 7 s (32 k-points) and 11 s (144 k-points) on 4 vCPUs (AMD EPYC).", "Together these used 3.1 vCPU-hours.", "Its runs, timed or not, include those on the perfect crystal."]}}